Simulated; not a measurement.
{"step": "N2* → 2 N*", "face": "NiAl(100)", "about": "Part of a network of reactions for the thermal atomic layer deposition of NiAl on itself. The slab was cut from the crystal at rev-vdW-DF2's lattice (a = 2.881 Å), and is 8.6 Å thick, with its lowest 57% of atoms held and Al outermost. In rev-vdW-DF2 its surface energy is 26% above that of the lowest face that was tried, (110), at chemical potentials midway between those of the film's equilibria with its two neighbouring solids. In rev-vdW-DF2's tests of this slab with Cl, CO and an adatom, a finer k-mesh than the energies' moved an energy of adsorption by up to 0.02 eV (1.4%), a wider cell (where the site was the same) by 0.007 eV (0.4%), and more held layers by 0.03 eV (1.9%), where the percentages are of those energies' mean size.", "method": "Plane-wave PAW DFT in our DFT code. rev-vdW-DF2 made the structures and vibrations, from starts that learned potentials proposed, and r²SCAN+rVV10, optB88-vdW and RPBE are single points on those structures. optB88-vdW is close kin to rev-vdW-DF2, so their agreement shows little, and RPBE has no dispersion, so it binds large fragments too weakly. A star marks what is adsorbed. Each fragment is alone in its cell on a clean face, where a film that grows is crowded and rough. Energies are electronic, with no zero-point energy unless they say so. The slab is Al48Ni36, with its lowest 48 atoms held, in a cell of 1.00 nm² by 22.5 Å, with a dipole correction. Its k-mesh is 2×2 shifted for structures and 3×3 shifted for energies, which are extrapolated from a Gaussian smearing of 0.2 eV. Each energy had a search for lower electronic states. rev-vdW-DF2's also tested for a magnet, and the other methods have spin only where it found one. Wavenumbers are with the slab held still, so by the reduced mass the stretch of a bond to one of its atoms is too low, by up to about half where that atom is much the lighter. Reactants and products are each at their lowest found, and apart, from runs that aren't among those timed here. Free molecules and solids were relaxed in rev-vdW-DF2 too, in cells and meshes of their own, and each method has one cutoff for them and the slab. Atoms count as bonded within 1.22 times the sum of their covalent radii plus 0.1 Å, and hollows of different stacking aren't told apart.", "search": "The learned potential PET-MAD began 18 scans and 40 guesses with the bonds half made, and refined the lowest, which it also tried at 24 other places. Another learned potential climbed from 32 copies of the lowest tops. DFT tried 1 of the lowest paths, and a lower one may exist. Moves between sites and conformers are taken to be faster than the step. One calculator jumped between all these structures, which is the likely cause of any warning on its trajectory's energy.", "known_errors": ["Against 15 barriers of small molecules on Ru, Rh, Ir and NiAl, derived from measurements (three are those of functionals that match molecular beams, one of them RPBE), the mean absolute error was 0.41 eV (46% of the mean size) in rev-vdW-DF2, 0.50 (55%) in r²SCAN+rVV10, 0.35 (39%) in optB88-vdW and 0.16 (18%) in RPBE. On average rev-vdW-DF2 put the 7 from the gas 0.56 eV (77%) too low, the 5 splittings on the surface 0.29 eV (31%) too low and the 3 recombinations 0.28 eV (22%) too high. In rev-vdW-DF2, 29 differences between them of over 0.2 eV (0.87 on average) were 58% off, and 86% had the right sign. So rev-vdW-DF2 missed our pass mark (0.2 eV and 25%, with differences under 50% off and 85% right in sign). RPBE met it. Trends between faces are barely tested. No measured case had a halogen, a precursor or a large ligand, or was on Mo or a silicide.", "A random 162 steps were searched again on PET-MAD alone, about three times as hard and from another seed. In rev-vdW-DF2 its top was over 0.1 eV lower (about 14% of a typical barrier) in 24, and that much higher in 11. Only 10 of the lower ones were converged saddles that lead to the products, and those were at most 0.5 eV lower.", "As a test of the program alone, VASP made r²SCAN+rVV10 single points on the same structures for 1099 steps of smaller fragments without spin. Its barriers differed from our DFT code's by a mean 0.004 eV (0.6% of their mean size), and by at most 0.03."], "outcome": "The top is a saddle that was converged on DFT's forces, with a negative curvature along its mode. DFT relaxations from its two sides gave the structures before and after it. Those could stop at 0.05 eV/Å, so either may be a shelf and no true minimum.", "top_above_the_reactants_eV": {"rev-vdW-DF2": 0.88, "r²SCAN+rVV10": 0.96, "optB88-vdW": 0.81, "RPBE": 0.85, "range": "0.15 eV, 17% of their mean size (0.15 eV without RPBE)"}, "top_above_the_free_molecule_eV": {"rev-vdW-DF2": -0.12, "r²SCAN+rVV10": -0.13, "optB88-vdW": -0.27, "RPBE": 0.71, "range": "0.98 eV, 319% of their mean size (0.15 eV without RPBE)", "signs": "differ, but only by RPBE's"}, "reaction_energy_eV": {"rev-vdW-DF2": -2.02, "r²SCAN+rVV10": -2.23, "optB88-vdW": -2.07, "RPBE": -1.93, "range": "0.30 eV, 15% of their mean size (0.21 eV without RPBE)", "signs": "agree"}, "rates": {"about": "By transition-state theory, at kT/h over the highest in free energy of the top and the two sides, with no tunnelling, diffusion or count of equivalent paths. Where two fragments meet, a constant is per site, and is to be multiplied by both coverages. The adsorbate's atoms vibrate harmonically on a rigid slab, with imaginary modes and those under 50 cm⁻¹ raised to that, which understates the entropy of what is loosely bound.", "°C": [200, 300, 400], "forward": {"rev-vdW-DF2_zero_point_change_to_the_top_eV": -0.04, "rev-vdW-DF2_prefactor_over_the_top_at_300_°C_per_s": "7.7e+12", "log10_rate_constant_per_s": {"rev-vdW-DF2": [3.9, 5.5, 6.6], "r²SCAN+rVV10": [3.1, 4.8, 6.1], "optB88-vdW": [4.6, 6.1, 7.1], "RPBE": [4.2, 5.8, 6.9], "range": [1.5, 1.3, 1.0], "range_without_RPBE": [1.5, 1.3, 1.0]}}, "backward": {"rev-vdW-DF2_zero_point_change_to_the_top_eV": 0.0, "rev-vdW-DF2_prefactor_over_the_top_at_300_°C_per_s": "6.0e+12", "log10_rate_constant_per_s": {"rev-vdW-DF2": [-18.1, -12.7, -8.9], "r²SCAN+rVV10": [-21.2, -15.2, -11.1], "optB88-vdW": [-18.0, -12.6, -8.8], "RPBE": [-16.9, -11.7, -8.0], "range": [4.3, 3.5, 3.1], "range_without_RPBE": [3.2, 2.6, 2.3]}}, "from_the_gas": {"about": "Of an ideal gas that is trapped at every collision, and then either leaves or takes this step, on 15 sites a nm².", "collisions_per_site_and_s_at_10_Pa": [15000.0, 14000.0, 13000.0], "log10_chance_per_collision": {"rev-vdW-DF2": [-2.4, -2.6, -2.7], "r²SCAN+rVV10": [-2.2, -2.5, -2.6], "optB88-vdW": [-0.9, -1.3, -1.6], "RPBE": [-11.3, -9.9, -8.9], "range": [10.4, 8.6, 7.3], "range_without_RPBE": [1.5, 1.3, 1.1]}}}, "in_rev-vdW-DF2": {"apart": {"N2*": "N to 2 Al and 1 Ni; N to 2 Al", "N*": "N to 4 Al and 1 Ni"}, "along_the_path": {"before": {"eV_against_the_top_on_the_structures_mesh": -0.9, "parting_N1–N2_Å": 1.42, "bonded": "N to 2 Al and 1 Ni; N to 2 Al"}, "top": {"eV_against_the_top_on_the_structures_mesh": 0.0, "parting_N1–N2_Å": 2.09, "bonded": "N to 4 Al and 1 Ni; N to 2 Al"}, "after": {"eV_against_the_top_on_the_structures_mesh": -2.82, "parting_N1–N2_Å": 2.91, "bonded": "N to 4 Al and 1 Ni (×2)"}}, "at_the_top": {"bonds_to_the_slab_Å": {"N1–Al(s)": [1.87, 1.87, 2.39, 2.39], "N1–Ni(s)": [2.14], "N2–Al(s)": [1.83, 1.83]}, "bader_charge_e": -3.3, "bader_charges_e": {"N1": -1.78, "N2": -1.52}, "work_function_eV": {"clean": 4.22, "with_it": 4.55}, "d_band_centre_of_the_bonded_atoms_when_clean_eV": -1.98, "largest_move_of_a_slab_atom_Å": 0.19, "wavenumbers_cm-1": "380i 249 387 517 567 616", "structure_Å": "N1 0.00 0.00 0.55; N2 1.64 -1.09 1.26; Ni(s) 0.34 -0.23 -1.55; Al(s) -0.04 1.79 0.00; Al(s) 2.33 0.11 0.06; Al(s) -1.66 -0.66 0.00; Al(s) 0.80 -2.20 0.06"}}, "notes": ["No barrier was sought between the gas and its adsorbed state."], "run_times": ["a search for a fragment's poses with the learned potential PET-MAD (86 atoms): 152 s on 16 vCPUs (AMD EPYC).", "a search for a step's saddles with the learned potential PET-MAD (86 atoms): 649 s on 16 vCPUs (Intel Xeon).", "rev-vdW-DF2 search for a saddle and its ends in our DFT code, with the learned potential PET-MAD choosing the steps (86 atoms): 387 s on 16 vCPUs (AMD EPYC).", "rev-vdW-DF2 relaxation of a slab in our DFT code (84 atoms): 53 s on 16 vCPUs (Intel Xeon).", "rev-vdW-DF2 single point on a slab in our DFT code, with a search for lower electronic states, 3 runs (84 to 86 atoms): 33 to 263 s each on 16 vCPUs (AMD EPYC, Intel Xeon).", "r²SCAN+rVV10 single point on a slab in our DFT code, with a search for lower electronic states, 2 runs (84 to 86 atoms): 131 to 194 s each on 16 vCPUs (AMD EPYC, Intel Xeon).", "optB88-vdW single point on a slab in our DFT code, with a search for lower electronic states, 2 runs (84 to 86 atoms): 44 s each on 16 vCPUs (AMD EPYC, Intel Xeon).", "RPBE single point on a slab in our DFT code, with a search for lower electronic states, 2 runs (84 to 86 atoms): 25 to 56 s each on 16 vCPUs (AMD EPYC, Intel Xeon).", "searches for saddles and their ends with a learned potential, and not DFT (86 atoms): 8 s on one shared H100.", "rev-vdW-DF2 force constants of an adsorbate by finite differences in our DFT code (86 atoms): 103 s on 16 vCPUs (AMD EPYC)."]}